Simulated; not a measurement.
{"formula": "Sr2PtCuP2", "space_group": "P-6m2", "property": "electric field gradients and quadrupole couplings", "method": {"name": "r²SCAN", "program": "dft", "known_error": "In our tests on 74 crystals, 83 quadrupole couplings of various elements lay typically 10% from the measured ones, and within 25% four times in five, though small ones can be far off."}, "notes": ["The gradients are for atoms at rest. Vzz is the tensor's principal value of largest size. A coupling is the size of eQVzz/h, for the isotope's tabulated quadrupole moment Q (Stone, IAEA, INDC(NDS)-0833, 2021). A site's number counts its element's sites in the structure's order.", "Spin–orbit coupling is left out, which can move the gradients at and beside Pt. In our tests it moved some heavy elements' by next to nothing, and Bi's in Bi₂Se₃ by over half."], "caution": "Some of these results are doubtful; see the notes after them.", "values": {"sites": {"Sr": {"Vzz_1e21_V_per_m2": -3.4, "asymmetry": 0.0, "isotope": "87Sr", "quadrupole_coupling_size_MHz": 25.1, "highest_NQR_line_MHz": 4.18}, "Pt": {"Vzz_1e21_V_per_m2": null}, "Cu": {"Vzz_1e21_V_per_m2": 10.3, "asymmetry": 0.0, "Vzz_axis": "along c", "isotope": "63Cu", "quadrupole_coupling_size_MHz": 55.0, "highest_NQR_line_MHz": 27.5}, "P1": {"Vzz_1e21_V_per_m2": -2.61, "asymmetry": 0.0}, "P2": {"Vzz_1e21_V_per_m2": -3.97, "asymmetry": 0.0}}}, "structure": {"cell": {"a": 4.093, "c": 8.845}, "sites": [["Sr", "2g", 0, 0, 0.2523], ["Pt", "1c", "1/3", "2/3", 0], ["Cu", "1f", "2/3", "1/3", 0.5], ["P", "1d", "1/3", "2/3", 0.5], ["P", "1e", "2/3", "1/3", 0]], "relaxed_in": "r²SCAN", "starting_structure": "a calculated one from the Open Quantum Materials Database"}, "ground_state": {"method": "r²SCAN", "program": "dft", "energy_above_hull_meV_per_atom": 8, "magnetic_order": "none"}, "notes_on_the_results": {"notes": ["In 10²¹ V/m², Vzz comes out as +27.5 (asymmetry 0.00) at Pt. That isn't given as a value, since it's what is left of large parts that cancel, on which our codes have disagreed.", "By Löwdin's projections, Cu's d orbitals hold 9.73 electrons, and dxy + dx²−y² − (dxz + dyz)/2 − dz² is −0.04, with z along the axis of Vzz. These counts move charge from anions to cations, so they compare only between sites with like neighbours, and to about 0.03 electron. A positive imbalance makes Vzz more positive, but uneven p orbitals, which aren't counted, often outweigh it.", "At Sr, P1 and P2, a coarser mesh of k-points may change the gradient by up to a quarter, or by 0.04 × 10²¹ V/m² where it is small."]}, "run_times": {"this_property": ["r²SCAN single point with electric field gradients (6 atoms, 4,000 k-points): 16 s on 16 vCPUs (AMD EPYC).", "r²SCAN single point with electric field gradients (6 atoms, 2,048 k-points): 31 s on 4 vCPUs (AMD EPYC).", "r²SCAN single point (6 atoms, 864 k-points): 18 s on 4 vCPUs (AMD EPYC).", "Together these used 7.5 vCPU-minutes."]}}